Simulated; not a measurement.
{"material": "amorphous Al₀.₅Zr₀.₅O₁.₀₇N₀.₄₆ on GaN", "family": "amorphous insulators on GaN and silicon carbide", "design": {"channel": "GaN", "host": "Zr", "guest": "Al", "share": 0.5, "nitrogen": 0.3}, "what": "one periodic stack of amorphous Al₀.₅Zr₀.₅O₁.₀₇N₀.₄₆ and GaN(0001), with two interfaces", "formula": "Al24Ga120Zr24H18N144O57", "method": "Quenched from the melt with the learned potential PET-MAD, and partly relaxed in r²SCAN with the channel's inner planes held. The barriers use this stack's line-up, HSE06 edges for the channel, and dielectric-dependent PBE0 edges for the vibrating glass. The channel is two mirrored halves, whose backs are capped with hydrogen and face each other across a gap.", "check_against_measurements": {"summary": "Barriers for holes were compared with 18 photoemission values from three groups, mostly of simple oxides on GaN. A change of insulator within one group's values was 0.63 eV off, against 1.03 eV for predicting no change, but among the metal oxides alone it was hardly better than predicting no change. Barriers for electrons failed the same check (1.6 eV off, no better than no change), and oxynitrides, the interface's own dipole and the other properties are unchecked.", "properties": {"barrier for holes": {"bar": "missed, with an error in a change of 0.63 eV, where 0.5 was allowed and predicting no change gives 1.03", "least_change_taken_as_resolved": "0.65 eV"}}, "failed": {"barrier for electrons": "an error in a change of 1.63 eV, against a bar of 0.50 and 1.60 for predicting no change"}}, "known_limit": "Against 12 measured cases on GaN and SiC, ten of this method's conduction edges were within about 0.8 eV, as often high as low. MgO's was about 3 eV too low, and that of an oxide of Al and Ti 1.5 eV too high. So a change in the barrier for electrons between insulators was no better than predicting none.", "caveats": ["By our own rule, a cell is partly crystallised if its cations' strongest Bragg peak is over half a perfect crystal's. Glassy ones have 0.15 to 0.4 of it, and some lie between.", "The hybrid's gaps of these glasses can miss those of real films by about 2 eV either way. Silica's is 9.9 eV against a measured 8.9 (Afanas'ev and Stesmans, 2000), and MgO's barriers on GaN are 2.3 eV for holes and 0.1 for electrons, against a measured 1.2 and 2.8 (Supardan and colleagues, 2019)."], "against_photoemission": "This very pair wasn't compared. In the check's Al₂O₃ on GaN, the insulator's conduction edge over the channel's valence edge is 0.13 eV above the median of 3 series of measurements (whose values span 0.8 eV), and the barrier for holes is within 0.1 eV of the median of 2 series of measurements (whose values span 0.8 eV). In the check's Al₀.₆₄Ti₀.₃₆O₁.₆₈ on GaN, the insulator's conduction edge over the channel's valence edge is 1.55 eV above one group's measured value, and the barrier for holes is 0.66 eV above one group's measured value. In the check's ZrO₂ on GaN, the insulator's conduction edge over the channel's valence edge is 0.32 eV below one group's measured value, and the barrier for holes is 0.75 eV above one group's measured value. Nitrogen moves the valence edge, and this design may miss by another amount.", "quench_ps": 13.8, "partly_crystallised": false, "strongest_bragg_peak_of_the_cations": 0.283, "barriers_ev": {"electrons": 1.373, "holes": -0.129}, "r2scan_gap_at_one_k_point_ev": 1.087, "largest_force_left_ev_angstrom": 0.081, "structure_from_learned_potential": {"lattice_angstrom": [[9.567, 5.524, 0.0], [-9.567, 5.524, 0.0], [0.0, 0.0, 45.414]], "sites_fractional": [["Ga", 0.9938, 0.4989, 0.6165], ["Ga", 0.1602, 0.8317, 0.6211], ["Ga", 0.995, 0.0006, 0.6191], ["Ga", 0.1615, 0.3339, 0.6162], ["Ga", 0.3255, 0.6665, 0.6164], ["Ga", 0.3279, 0.1652, 0.6162], ["Ga", 0.4995, 0.504, 0.6153], ["Ga", 0.6608, 0.8333, 0.6169], ["Ga", 0.4917, 0.0007, 0.6194], ["Ga", 0.661, 0.3369, 0.6173], ["Ga", 0.8283, 0.6715, 0.6201], ["Ga", 0.8241, 0.1664, 0.6149], ["N", 0.1592, 0.6675, 0.6037], ["N", 0.3248, 0.9952, 0.6039], ["N", 0.1601, 0.1664, 0.6035], ["N", 0.3289, 0.5009, 0.6037], ["N", 0.4939, 0.8348, 0.6037], ["N", 0.4927, 0.3332, 0.6025], ["N", 0.6666, 0.6711, 0.6024], ["N", 0.8292, 0.0014, 0.6037], ["N", 0.6585, 0.166, 0.6031], ["N", 0.8305, 0.5058, 0.6043], ["N", 0.9975, 0.835, 0.6053], ["N", 0.9934, 0.3321, 0.6029], ["Ga", 0.1657, 0.6677, 0.5607], ["Ga", 0.3321, 0.9984, 0.561], ["Ga", 0.1656, 0.166, 0.5606], ["Ga", 0.3331, 0.5003, 0.5603], ["Ga", 0.4996, 0.8342, 0.5608], ["Ga", 0.4991, 0.3329, 0.5601], ["Ga", 0.6679, 0.6677, 0.5602], ["Ga", 0.8333, 0.9998, 0.5605], ["Ga", 0.6647, 0.1661, 0.5604], ["Ga", 0.8328, 0.5014, 0.561], ["Ga", 0.0001, 0.8333, 0.5617], ["Ga", 0.9993, 0.3333, 0.5599], ["N", 0.0, 0.5, 0.5465], ["N", 0.1667, 0.8333, 0.5465], ["N", 0.0, 0.0, 0.5465], ["N", 0.1667, 0.3333, 0.5465], ["N", 0.3333, 0.6667, 0.5465], ["N", 0.3333, 0.1667, 0.5465], ["N", 0.5, 0.5, 0.5465], ["N", 0.6667, 0.8333, 0.5465], ["N", 0.5, 0.0, 0.5465], ["N", 0.6667, 0.3333, 0.5465], ["N", 0.8333, 0.6667, 0.5465], ["N", 0.8333, 0.1667, 0.5465], ["Ga", 0.0, 0.5, 0.5034], ["Ga", 0.1667, 0.8333, 0.5034], ["Ga", 0.0, 0.0, 0.5034], ["Ga", 0.1667, 0.3333, 0.5034], ["Ga", 0.3333, 0.6667, 0.5034], ["Ga", 0.3333, 0.1667, 0.5034], ["Ga", 0.5, 0.5, 0.5034], ["Ga", 0.6667, 0.8333, 0.5034], ["Ga", 0.5, 0.0, 0.5034], ["Ga", 0.6667, 0.3333, 0.5034], ["Ga", 0.8333, 0.6667, 0.5034], ["Ga", 0.8333, 0.1667, 0.5034], ["N", 0.1667, 0.6667, 0.4893], ["N", 0.3333, 1.0, 0.4893], ["N", 0.1667, 0.1667, 0.4893], ["N", 0.3333, 0.5, 0.4893], ["N", 0.5, 0.8333, 0.4893], ["N", 0.5, 0.3333, 0.4893], ["N", 0.6667, 0.6667, 0.4893], ["N", 0.8333, 1.0, 0.4893], ["N", 0.6667, 0.1667, 0.4893], ["N", 0.8333, 0.5, 0.4893], ["N", 0.0, 0.8333, 0.4893], ["N", 1.0, 0.3333, 0.4893], ["Ga", 0.1667, 0.6667, 0.4462], ["Ga", 0.3333, 1.0, 0.4462], ["Ga", 0.1667, 0.1667, 0.4462], ["Ga", 0.3333, 0.5, 0.4462], ["Ga", 0.5, 0.8333, 0.4462], ["Ga", 0.5, 0.3333, 0.4462], ["Ga", 0.6667, 0.6667, 0.4462], ["Ga", 0.8333, 1.0, 0.4462], ["Ga", 0.6667, 0.1667, 0.4462], ["Ga", 0.8333, 0.5, 0.4462], ["Ga", 0.0, 0.8333, 0.4462], ["Ga", 1.0, 0.3333, 0.4462], ["N", 0.0, 0.5, 0.4322], ["N", 0.1667, 0.8333, 0.4322], ["N", 0.0, 0.0, 0.4322], ["N", 0.1667, 0.3333, 0.4322], ["N", 0.3333, 0.6667, 0.4322], ["N", 0.3333, 0.1667, 0.4322], ["N", 0.5, 0.5, 0.4322], ["N", 0.6667, 0.8333, 0.4322], ["N", 0.5, 0.0, 0.4322], ["N", 0.6667, 0.3333, 0.4322], ["N", 0.8333, 0.6667, 0.4322], ["N", 0.8333, 0.1667, 0.4322], ["Ga", 0.0, 0.5, 0.3891], ["Ga", 0.1667, 0.8333, 0.3891], ["Ga", 0.0, 0.0, 0.3891], ["Ga", 0.1667, 0.3333, 0.3891], ["Ga", 0.3333, 0.6667, 0.3891], ["Ga", 0.3333, 0.1667, 0.3891], ["Ga", 0.5, 0.5, 0.3891], ["Ga", 0.6667, 0.8333, 0.3891], ["Ga", 0.5, 0.0, 0.3891], ["Ga", 0.6667, 0.3333, 0.3891], ["Ga", 0.8333, 0.6667, 0.3891], ["Ga", 0.8333, 0.1667, 0.3891], ["N", 0.1667, 0.6667, 0.375], ["N", 0.3333, 1.0, 0.375], ["N", 0.1667, 0.1667, 0.375], ["N", 0.3333, 0.5, 0.375], ["N", 0.5, 0.8333, 0.375], ["N", 0.5, 0.3333, 0.375], ["N", 0.6667, 0.6667, 0.375], ["N", 0.8333, 1.0, 0.375], ["N", 0.6667, 0.1667, 0.375], ["N", 0.8333, 0.5, 0.375], ["N", 0.0, 0.8333, 0.375], ["N", 1.0, 0.3333, 0.375], ["H", 0.3333, 1.0, 0.3525], ["H", 0.1667, 0.1667, 0.3525], ["H", 0.3333, 0.5, 0.3525], ["H", 0.5, 0.8333, 0.3525], ["H", 0.6667, 0.6667, 0.3525], ["H", 0.6667, 0.1667, 0.3525], ["H", 0.8333, 0.5, 0.3525], ["H", 0.0, 0.8333, 0.3525], ["H", 1.0, 0.3333, 0.3525], ["Ga", 0.0068, 0.5009, 0.003], ["Ga", 0.171, 0.8297, 0.0025], ["Ga", 0.0085, 0.9999, 0.9974], ["Ga", 0.1742, 0.3374, 0.0013], ["Ga", 0.3441, 0.6758, 0.0004], ["Ga", 0.3418, 0.1689, 0.0073], ["Ga", 0.5048, 0.5105, 0.9982], ["Ga", 0.6854, 0.8367, 0.9976], ["Ga", 0.51, 0.0011, 0.0044], ["Ga", 0.6783, 0.3415, 0.997], ["Ga", 0.8411, 0.6643, 0.0007], ["Ga", 0.844, 0.1729, 0.9991], ["N", 0.1754, 0.6677, 0.0161], ["N", 0.3382, 0.0002, 0.0152], ["N", 0.1724, 0.1669, 0.0133], ["N", 0.3393, 0.5054, 0.0142], ["N", 0.5166, 0.8368, 0.0149], ["N", 0.5074, 0.3406, 0.0118], ["N", 0.674, 0.6659, 0.0136], ["N", 0.8459, 0.0056, 0.0131], ["N", 0.6755, 0.1738, 0.0139], ["N", 0.8384, 0.4991, 0.0153], ["N", 0.0063, 0.8363, 0.0139], ["N", 0.008, 0.3343, 0.0151], ["Ga", 0.168, 0.6662, 0.0582], ["Ga", 0.3334, 0.9985, 0.0588], ["Ga", 0.1648, 0.166, 0.0577], ["Ga", 0.3344, 0.5012, 0.0572], ["Ga", 0.5026, 0.8326, 0.0575], ["Ga", 0.5038, 0.3372, 0.0571], ["Ga", 0.6675, 0.6671, 0.0567], ["Ga", 0.8344, 0.0004, 0.0564], ["Ga", 0.6694, 0.1691, 0.057], ["Ga", 0.8336, 0.4998, 0.0576], ["Ga", 0.0001, 0.834, 0.0571], ["Ga", 0.0003, 0.3329, 0.0577], ["N", 0.0, 0.5, 0.0713], ["N", 0.1667, 0.8333, 0.0713], ["N", 0.0, 0.0, 0.0713], ["N", 0.1667, 0.3333, 0.0713], ["N", 0.3333, 0.6667, 0.0713], ["N", 0.3333, 0.1667, 0.0713], ["N", 0.5, 0.5, 0.0713], ["N", 0.6667, 0.8333, 0.0713], ["N", 0.5, 0.0, 0.0713], ["N", 0.6667, 0.3333, 0.0713], ["N", 0.8333, 0.6667, 0.0713], ["N", 0.8333, 0.1667, 0.0713], ["Ga", 0.0, 0.5, 0.1144], ["Ga", 0.1667, 0.8333, 0.1144], ["Ga", 0.0, 0.0, 0.1144], ["Ga", 0.1667, 0.3333, 0.1144], ["Ga", 0.3333, 0.6667, 0.1144], ["Ga", 0.3333, 0.1667, 0.1144], ["Ga", 0.5, 0.5, 0.1144], ["Ga", 0.6667, 0.8333, 0.1144], ["Ga", 0.5, 0.0, 0.1144], ["Ga", 0.6667, 0.3333, 0.1144], ["Ga", 0.8333, 0.6667, 0.1144], ["Ga", 0.8333, 0.1667, 0.1144], ["N", 0.1667, 0.6667, 0.1285], ["N", 0.3333, 1.0, 0.1285], ["N", 0.1667, 0.1667, 0.1285], ["N", 0.3333, 0.5, 0.1285], ["N", 0.5, 0.8333, 0.1285], ["N", 0.5, 0.3333, 0.1285], ["N", 0.6667, 0.6667, 0.1285], ["N", 0.8333, 1.0, 0.1285], ["N", 0.6667, 0.1667, 0.1285], ["N", 0.8333, 0.5, 0.1285], ["N", 0.0, 0.8333, 0.1285], ["N", 1.0, 0.3333, 0.1285], ["Ga", 0.1667, 0.6667, 0.1716], ["Ga", 0.3333, 1.0, 0.1716], ["Ga", 0.1667, 0.1667, 0.1716], ["Ga", 0.3333, 0.5, 0.1716], ["Ga", 0.5, 0.8333, 0.1716], ["Ga", 0.5, 0.3333, 0.1716], ["Ga", 0.6667, 0.6667, 0.1716], ["Ga", 0.8333, 1.0, 0.1716], ["Ga", 0.6667, 0.1667, 0.1716], ["Ga", 0.8333, 0.5, 0.1716], ["Ga", 0.0, 0.8333, 0.1716], ["Ga", 1.0, 0.3333, 0.1716], ["N", 0.0, 0.5, 0.1857], ["N", 0.1667, 0.8333, 0.1857], ["N", 0.0, 0.0, 0.1857], ["N", 0.1667, 0.3333, 0.1857], ["N", 0.3333, 0.6667, 0.1857], ["N", 0.3333, 0.1667, 0.1857], ["N", 0.5, 0.5, 0.1857], ["N", 0.6667, 0.8333, 0.1857], ["N", 0.5, 0.0, 0.1857], ["N", 0.6667, 0.3333, 0.1857], ["N", 0.8333, 0.6667, 0.1857], ["N", 0.8333, 0.1667, 0.1857], ["Ga", 0.0, 0.5, 0.2288], ["Ga", 0.1667, 0.8333, 0.2288], ["Ga", 0.0, 0.0, 0.2288], ["Ga", 0.1667, 0.3333, 0.2288], ["Ga", 0.3333, 0.6667, 0.2288], ["Ga", 0.3333, 0.1667, 0.2288], ["Ga", 0.5, 0.5, 0.2288], ["Ga", 0.6667, 0.8333, 0.2288], ["Ga", 0.5, 0.0, 0.2288], ["Ga", 0.6667, 0.3333, 0.2288], ["Ga", 0.8333, 0.6667, 0.2288], ["Ga", 0.8333, 0.1667, 0.2288], ["N", 0.1667, 0.6667, 0.2428], ["N", 0.3333, 1.0, 0.2428], ["N", 0.1667, 0.1667, 0.2428], ["N", 0.3333, 0.5, 0.2428], ["N", 0.5, 0.8333, 0.2428], ["N", 0.5, 0.3333, 0.2428], ["N", 0.6667, 0.6667, 0.2428], ["N", 0.8333, 1.0, 0.2428], ["N", 0.6667, 0.1667, 0.2428], ["N", 0.8333, 0.5, 0.2428], ["N", 0.0, 0.8333, 0.2428], ["N", 1.0, 0.3333, 0.2428], ["H", 0.3333, 1.0, 0.2653], ["H", 0.1667, 0.1667, 0.2653], ["H", 0.3333, 0.5, 0.2653], ["H", 0.5, 0.8333, 0.2653], ["H", 0.6667, 0.6667, 0.2653], ["H", 0.6667, 0.1667, 0.2653], ["H", 0.8333, 0.5, 0.2653], ["H", 0.0, 0.8333, 0.2653], ["H", 1.0, 0.3333, 0.2653], ["Zr", 0.452, 0.4818, 0.7258], ["O", 0.7364, 0.1186, 0.8694], ["Al", 0.1655, 0.9692, 0.8073], ["N", 0.9898, 0.9937, 0.7939], ["O", 0.0029, 0.1856, 0.8423], ["Zr", 0.3664, 0.7634, 0.7578], ["O", 0.6259, 0.9811, 0.707], ["Zr", 0.8627, 0.8043, 0.8162], ["N", 0.0332, 0.864, 0.7419], ["O", 0.1185, 0.7292, 0.8633], ["O", 0.7581, 0.8935, 0.8472], ["Zr", 0.1961, 0.2184, 0.6876], ["N", 0.5277, 0.0078, 0.7643], ["O", 0.989, 0.2244, 0.906], ["N", 0.774, 0.1556, 0.8084], ["Al", 0.3743, 0.5623, 0.8768], ["O", 0.5642, 0.5235, 0.8167], ["N", 0.1557, 0.8241, 0.666], ["N", 0.654, 0.8317, 0.6586], ["O", 0.3073, 0.9285, 0.8118], ["O", 0.1816, 0.8057, 0.9625], ["N", 0.7927, 0.6805, 0.7778], ["Zr", 0.6716, 0.4615, 0.7865], ["O", 0.2985, 0.6543, 0.8595], ["Al", 0.1323, 0.9758, 0.9256], ["O", 0.7709, 0.4187, 0.8247], ["O", 0.1599, 0.0303, 0.7021], ["N", 0.8326, 0.4437, 0.7629], ["Zr", 0.8643, 0.9069, 0.7553], ["O", 0.5363, 0.5226, 0.6547], ["Al", 0.5667, 0.4042, 0.6762], ["Zr", 0.6258, 0.2168, 0.8531], ["Zr", 0.9136, 0.5738, 0.8543], ["O", 0.4762, 0.2627, 0.8671], ["O", 0.6805, 0.2446, 0.7118], ["O", 0.8238, 0.7006, 0.6611], ["Al", 0.2228, 0.7017, 0.8892], ["O", 0.0855, 0.5854, 0.9131], ["O", 0.3079, 0.672, 0.6573], ["Zr", 0.5316, 0.7364, 0.9346], ["O", 0.5203, 0.4123, 0.7585], ["N", 0.2099, 0.114, 0.8339], ["O", 0.856, 0.0958, 0.7497], ["O", 0.8535, 0.8859, 0.904], ["Al", 0.6511, 0.1818, 0.6722], ["Zr", 0.5247, 0.6615, 0.7952], ["O", 0.4376, 0.3254, 0.9235], ["N", 0.3853, 0.8256, 0.9083], ["O", 0.3993, 0.7408, 0.805], ["O", 0.4058, 0.3219, 0.6959], ["O", 0.4882, 0.0135, 0.8523], ["O", 0.715, 0.6222, 0.9118], ["N", 0.6562, 0.3325, 0.6577], ["O", 0.0108, 0.4778, 0.6572], ["N", 0.6807, 0.8519, 0.7805], ["Al", 0.3804, 0.1666, 0.9014], ["O", 0.3066, 0.7384, 0.7141], ["O", 0.1882, 0.3417, 0.9604], ["O", 0.0204, 0.512, 0.9628], ["N", 0.856, 0.1904, 0.9573], ["Zr", 0.6605, 0.1543, 0.9413], ["N", 0.6843, 0.3455, 0.9553], ["O", 0.6486, 0.5345, 0.7041], ["Al", 0.6566, 0.6716, 0.6785], ["Zr", 0.1318, 0.6404, 0.6858], ["Zr", 0.9045, 0.3627, 0.7971], ["Zr", 0.1514, 0.2476, 0.8772], ["Zr", 0.3818, 0.3024, 0.8264], ["O", 0.4976, 0.0079, 0.9639], ["O", 0.6616, 0.9752, 0.9193], ["Al", 0.0321, 0.6651, 0.9434], ["O", 0.3753, 0.0277, 0.7159], ["Zr", 0.4756, 0.8093, 0.6812], ["O", 0.9736, 0.9979, 0.6599], ["O", 0.337, 0.4071, 0.8587], ["N", 0.3887, 0.5868, 0.7595], ["N", 0.259, 0.4594, 0.9087], ["O", 0.8751, 0.6586, 0.9611], ["N", 0.0313, 0.7696, 0.8105], ["O", 0.983, 0.1747, 0.6985], ["O", 0.5169, 0.6681, 0.7027], ["N", 0.1881, 0.1226, 0.9003], ["O", 0.9709, 0.3811, 0.7105], ["Al", 0.3181, 0.0075, 0.676], ["N", 0.2464, 0.3307, 0.7994], ["Al", 0.2279, 0.4062, 0.7667], ["Zr", 0.6516, 0.4161, 0.9169], ["O", 0.791, 0.4274, 0.8837], ["Al", 0.3407, 0.4021, 0.9369], ["Al", 0.7326, 0.7562, 0.8791], ["O", 0.3112, 0.0179, 0.9281], ["Al", 0.7035, 0.0321, 0.7772], ["N", 0.7251, 0.8286, 0.9566], ["Al", 0.2197, 0.0056, 0.7367], ["Al", 0.5539, 0.0757, 0.7266], ["Al", 0.8195, 0.0796, 0.8407], ["Al", 0.0986, 0.1655, 0.8122], ["O", 0.298, 0.1373, 0.6561], ["O", 0.8156, 0.688, 0.8555], ["N", 0.2107, 0.3288, 0.7286], ["N", 0.5489, 0.7106, 0.8871], ["Zr", 0.8717, 0.0399, 0.9315], ["O", 0.0177, 0.7941, 0.92], ["O", 0.4796, 0.5399, 0.9577], ["Zr", 0.0706, 0.4001, 0.9321], ["N", 0.9639, 0.6231, 0.7114], ["Zr", 0.9812, 0.8135, 0.6933], ["Zr", 0.8088, 0.9917, 0.6835], ["Zr", 0.2124, 0.7226, 0.8225], ["Al", 0.4333, 0.0667, 0.7896], ["Al", 0.0074, 0.2631, 0.7336], ["O", 0.3773, 0.7292, 0.9611], ["O", 0.8144, 0.8466, 0.7094], ["Al", 0.84, 0.4254, 0.7217], ["O", 0.1376, 0.323, 0.6572], ["N", 0.4847, 0.0103, 0.662], ["Zr", 0.5522, 0.9133, 0.8787], ["O", 0.0468, 0.3634, 0.7677], ["O", 0.0364, 0.5163, 0.8252], ["O", 0.5759, 0.1894, 0.9049], ["O", 0.1772, 0.6945, 0.7729], ["O", 0.5218, 0.2319, 0.8079], ["Al", 0.9838, 0.3165, 0.674], ["Zr", 0.981, 0.6826, 0.7633], ["Al", 0.3466, 0.8827, 0.9431], ["O", 0.2812, 0.0604, 0.7722], ["O", 0.8122, 0.1787, 0.6593], ["O", 0.024, 0.9996, 0.9551], ["Al", 0.8435, 0.762, 0.9343]]}, "structure_after_r2scan": {"lattice_angstrom": [[9.567, 5.524, 0.0], [-9.567, 5.524, 0.0], [0.0, 0.0, 45.414]], "sites_fractional": [["Ga", 0.992, 0.4945, 0.6167], ["Ga", 0.1571, 0.8275, 0.6212], ["Ga", 0.9931, 0.9977, 0.6192], ["Ga", 0.1596, 0.3304, 0.6164], ["Ga", 0.3237, 0.6634, 0.6162], ["Ga", 0.3253, 0.161, 0.6162], ["Ga", 0.4976, 0.5003, 0.6154], ["Ga", 0.6582, 0.8297, 0.6172], ["Ga", 0.4885, 0.9974, 0.6194], ["Ga", 0.6589, 0.3331, 0.6179], ["Ga", 0.8258, 0.6681, 0.62], ["Ga", 0.8218, 0.1628, 0.6152], ["N", 0.1569, 0.6638, 0.6037], ["N", 0.322, 0.9916, 0.6036], ["N", 0.1583, 0.1635, 0.6035], ["N", 0.327, 0.4977, 0.6037], ["N", 0.4918, 0.8319, 0.6036], ["N", 0.4909, 0.3297, 0.6026], ["N", 0.6643, 0.6678, 0.6024], ["N", 0.8272, 0.9984, 0.6038], ["N", 0.6569, 0.1631, 0.6032], ["N", 0.8287, 0.5024, 0.6045], ["N", 0.995, 0.832, 0.6053], ["N", 0.9915, 0.3283, 0.6028], ["Ga", 0.1653, 0.6675, 0.5608], ["Ga", 0.3318, 0.9979, 0.561], ["Ga", 0.1654, 0.1657, 0.5607], ["Ga", 0.3328, 0.4999, 0.5605], ["Ga", 0.4994, 0.834, 0.5609], ["Ga", 0.4989, 0.3325, 0.5603], ["Ga", 0.6677, 0.6674, 0.5603], ["Ga", 0.8331, 0.9996, 0.5608], ["Ga", 0.6645, 0.1659, 0.5606], ["Ga", 0.8326, 0.5011, 0.5613], ["Ga", 0.9999, 0.833, 0.5619], ["Ga", 0.999, 0.3328, 0.5601], ["N", 0.0, 0.5, 0.5465], ["N", 0.1667, 0.8333, 0.5465], ["N", 0.0, 0.0, 0.5465], ["N", 0.1667, 0.3333, 0.5465], ["N", 0.3333, 0.6667, 0.5465], ["N", 0.3333, 0.1667, 0.5465], ["N", 0.5, 0.5, 0.5465], ["N", 0.6667, 0.8333, 0.5465], ["N", 0.5, 0.0, 0.5465], ["N", 0.6667, 0.3333, 0.5465], ["N", 0.8333, 0.6667, 0.5465], ["N", 0.8333, 0.1667, 0.5465], ["Ga", 0.0, 0.5, 0.5034], ["Ga", 0.1667, 0.8333, 0.5034], ["Ga", 0.0, 0.0, 0.5034], ["Ga", 0.1667, 0.3333, 0.5034], ["Ga", 0.3333, 0.6667, 0.5034], ["Ga", 0.3333, 0.1667, 0.5034], ["Ga", 0.5, 0.5, 0.5034], ["Ga", 0.6667, 0.8333, 0.5034], ["Ga", 0.5, 0.0, 0.5034], ["Ga", 0.6667, 0.3333, 0.5034], ["Ga", 0.8333, 0.6667, 0.5034], ["Ga", 0.8333, 0.1667, 0.5034], ["N", 0.1667, 0.6667, 0.4893], ["N", 0.3333, 1.0, 0.4893], ["N", 0.1667, 0.1667, 0.4893], ["N", 0.3333, 0.5, 0.4893], ["N", 0.5, 0.8333, 0.4893], ["N", 0.5, 0.3333, 0.4893], ["N", 0.6667, 0.6667, 0.4893], ["N", 0.8333, 1.0, 0.4893], ["N", 0.6667, 0.1667, 0.4893], ["N", 0.8333, 0.5, 0.4893], ["N", 0.0, 0.8333, 0.4893], ["N", 1.0, 0.3333, 0.4893], ["Ga", 0.1667, 0.6667, 0.4462], ["Ga", 0.3333, 1.0, 0.4462], ["Ga", 0.1667, 0.1667, 0.4462], ["Ga", 0.3333, 0.5, 0.4462], ["Ga", 0.5, 0.8333, 0.4462], ["Ga", 0.5, 0.3333, 0.4462], ["Ga", 0.6667, 0.6667, 0.4462], ["Ga", 0.8333, 1.0, 0.4462], ["Ga", 0.6667, 0.1667, 0.4462], ["Ga", 0.8333, 0.5, 0.4462], ["Ga", 0.0, 0.8333, 0.4462], ["Ga", 1.0, 0.3333, 0.4462], ["N", 0.0, 0.5, 0.4322], ["N", 0.1667, 0.8333, 0.4322], ["N", 0.0, 0.0, 0.4322], ["N", 0.1667, 0.3333, 0.4322], ["N", 0.3333, 0.6667, 0.4322], ["N", 0.3333, 0.1667, 0.4322], ["N", 0.5, 0.5, 0.4322], ["N", 0.6667, 0.8333, 0.4322], ["N", 0.5, 0.0, 0.4322], ["N", 0.6667, 0.3333, 0.4322], ["N", 0.8333, 0.6667, 0.4322], ["N", 0.8333, 0.1667, 0.4322], ["Ga", 0.0, 0.5, 0.3891], ["Ga", 0.1667, 0.8333, 0.3891], ["Ga", 0.0, 0.0, 0.3891], ["Ga", 0.1667, 0.3333, 0.3891], ["Ga", 0.3333, 0.6667, 0.3891], ["Ga", 0.3333, 0.1667, 0.3891], ["Ga", 0.5, 0.5, 0.3891], ["Ga", 0.6667, 0.8333, 0.3891], ["Ga", 0.5, 0.0, 0.3891], ["Ga", 0.6667, 0.3333, 0.3891], ["Ga", 0.8333, 0.6667, 0.3891], ["Ga", 0.8333, 0.1667, 0.3891], ["N", 0.1667, 0.6667, 0.375], ["N", 0.3333, 1.0, 0.375], ["N", 0.1667, 0.1667, 0.375], ["N", 0.3333, 0.5, 0.375], ["N", 0.5, 0.8333, 0.375], ["N", 0.5, 0.3333, 0.375], ["N", 0.6667, 0.6667, 0.375], ["N", 0.8333, 1.0, 0.375], ["N", 0.6667, 0.1667, 0.375], ["N", 0.8333, 0.5, 0.375], ["N", 0.0, 0.8333, 0.375], ["N", 1.0, 0.3333, 0.375], ["H", 0.3333, 1.0, 0.3525], ["H", 0.1667, 0.1667, 0.3525], ["H", 0.3333, 0.5, 0.3525], ["H", 0.5, 0.8333, 0.3525], ["H", 0.6667, 0.6667, 0.3525], ["H", 0.6667, 0.1667, 0.3525], ["H", 0.8333, 0.5, 0.3525], ["H", 0.0, 0.8333, 0.3525], ["H", 1.0, 0.3333, 0.3525], ["Ga", 0.0064, 0.5009, 0.0028], ["Ga", 0.1704, 0.8297, 0.0021], ["Ga", 0.008, 0.0001, 0.9974], ["Ga", 0.174, 0.3381, 0.0011], ["Ga", 0.3433, 0.6761, 0.9999], ["Ga", 0.3414, 0.1691, 0.0065], ["Ga", 0.5041, 0.5115, 0.9977], ["Ga", 0.6853, 0.8365, 0.9972], ["Ga", 0.5091, 0.0009, 0.0039], ["Ga", 0.6779, 0.3417, 0.9963], ["Ga", 0.8403, 0.6642, 0.0006], ["Ga", 0.8432, 0.1727, 0.9986], ["N", 0.1752, 0.6682, 0.016], ["N", 0.3376, 0.0003, 0.0151], ["N", 0.1723, 0.1675, 0.0134], ["N", 0.339, 0.5062, 0.0142], ["N", 0.516, 0.837, 0.0148], ["N", 0.5068, 0.3412, 0.0117], ["N", 0.6736, 0.6658, 0.0137], ["N", 0.8459, 0.0056, 0.0132], ["N", 0.6745, 0.1737, 0.0138], ["N", 0.8382, 0.4991, 0.0152], ["N", 0.0061, 0.8363, 0.014], ["N", 0.0077, 0.3344, 0.0151], ["Ga", 0.168, 0.6663, 0.058], ["Ga", 0.3334, 0.9986, 0.0585], ["Ga", 0.1649, 0.1661, 0.0574], ["Ga", 0.3343, 0.5015, 0.0569], ["Ga", 0.5026, 0.8327, 0.0572], ["Ga", 0.5037, 0.3373, 0.0567], ["Ga", 0.6674, 0.667, 0.0565], ["Ga", 0.8343, 0.0004, 0.0561], ["Ga", 0.6693, 0.1692, 0.0567], ["Ga", 0.8334, 0.4997, 0.0574], ["Ga", 0.0, 0.834, 0.0569], ["Ga", 0.0002, 0.3329, 0.0574], ["N", 0.0, 0.5, 0.0713], ["N", 0.1667, 0.8333, 0.0713], ["N", 0.0, 0.0, 0.0713], ["N", 0.1667, 0.3333, 0.0713], ["N", 0.3333, 0.6667, 0.0713], ["N", 0.3333, 0.1667, 0.0713], ["N", 0.5, 0.5, 0.0713], ["N", 0.6667, 0.8333, 0.0713], ["N", 0.5, 0.0, 0.0713], ["N", 0.6667, 0.3333, 0.0713], ["N", 0.8333, 0.6667, 0.0713], ["N", 0.8333, 0.1667, 0.0713], ["Ga", 0.0, 0.5, 0.1144], ["Ga", 0.1667, 0.8333, 0.1144], ["Ga", 0.0, 0.0, 0.1144], ["Ga", 0.1667, 0.3333, 0.1144], ["Ga", 0.3333, 0.6667, 0.1144], ["Ga", 0.3333, 0.1667, 0.1144], ["Ga", 0.5, 0.5, 0.1144], ["Ga", 0.6667, 0.8333, 0.1144], ["Ga", 0.5, 0.0, 0.1144], ["Ga", 0.6667, 0.3333, 0.1144], ["Ga", 0.8333, 0.6667, 0.1144], ["Ga", 0.8333, 0.1667, 0.1144], ["N", 0.1667, 0.6667, 0.1285], ["N", 0.3333, 1.0, 0.1285], ["N", 0.1667, 0.1667, 0.1285], ["N", 0.3333, 0.5, 0.1285], ["N", 0.5, 0.8333, 0.1285], ["N", 0.5, 0.3333, 0.1285], ["N", 0.6667, 0.6667, 0.1285], ["N", 0.8333, 1.0, 0.1285], ["N", 0.6667, 0.1667, 0.1285], ["N", 0.8333, 0.5, 0.1285], ["N", 0.0, 0.8333, 0.1285], ["N", 1.0, 0.3333, 0.1285], ["Ga", 0.1667, 0.6667, 0.1716], ["Ga", 0.3333, 1.0, 0.1716], ["Ga", 0.1667, 0.1667, 0.1716], ["Ga", 0.3333, 0.5, 0.1716], ["Ga", 0.5, 0.8333, 0.1716], ["Ga", 0.5, 0.3333, 0.1716], ["Ga", 0.6667, 0.6667, 0.1716], ["Ga", 0.8333, 1.0, 0.1716], ["Ga", 0.6667, 0.1667, 0.1716], ["Ga", 0.8333, 0.5, 0.1716], ["Ga", 0.0, 0.8333, 0.1716], ["Ga", 1.0, 0.3333, 0.1716], ["N", 0.0, 0.5, 0.1857], ["N", 0.1667, 0.8333, 0.1857], ["N", 0.0, 0.0, 0.1857], ["N", 0.1667, 0.3333, 0.1857], ["N", 0.3333, 0.6667, 0.1857], ["N", 0.3333, 0.1667, 0.1857], ["N", 0.5, 0.5, 0.1857], ["N", 0.6667, 0.8333, 0.1857], ["N", 0.5, 0.0, 0.1857], ["N", 0.6667, 0.3333, 0.1857], ["N", 0.8333, 0.6667, 0.1857], ["N", 0.8333, 0.1667, 0.1857], ["Ga", 0.0, 0.5, 0.2288], ["Ga", 0.1667, 0.8333, 0.2288], ["Ga", 0.0, 0.0, 0.2288], ["Ga", 0.1667, 0.3333, 0.2288], ["Ga", 0.3333, 0.6667, 0.2288], ["Ga", 0.3333, 0.1667, 0.2288], ["Ga", 0.5, 0.5, 0.2288], ["Ga", 0.6667, 0.8333, 0.2288], ["Ga", 0.5, 0.0, 0.2288], ["Ga", 0.6667, 0.3333, 0.2288], ["Ga", 0.8333, 0.6667, 0.2288], ["Ga", 0.8333, 0.1667, 0.2288], ["N", 0.1667, 0.6667, 0.2428], ["N", 0.3333, 1.0, 0.2428], ["N", 0.1667, 0.1667, 0.2428], ["N", 0.3333, 0.5, 0.2428], ["N", 0.5, 0.8333, 0.2428], ["N", 0.5, 0.3333, 0.2428], ["N", 0.6667, 0.6667, 0.2428], ["N", 0.8333, 1.0, 0.2428], ["N", 0.6667, 0.1667, 0.2428], ["N", 0.8333, 0.5, 0.2428], ["N", 0.0, 0.8333, 0.2428], ["N", 1.0, 0.3333, 0.2428], ["H", 0.3333, 1.0, 0.2653], ["H", 0.1667, 0.1667, 0.2653], ["H", 0.3333, 0.5, 0.2653], ["H", 0.5, 0.8333, 0.2653], ["H", 0.6667, 0.6667, 0.2653], ["H", 0.6667, 0.1667, 0.2653], ["H", 0.8333, 0.5, 0.2653], ["H", 0.0, 0.8333, 0.2653], ["H", 1.0, 0.3333, 0.2653], ["Zr", 0.4379, 0.4744, 0.7242], ["O", 0.7374, 0.1214, 0.8697], ["Al", 0.1551, 0.9517, 0.8082], ["N", 0.984, 0.9805, 0.7947], ["O", 0.0011, 0.1774, 0.8424], ["Zr", 0.3529, 0.7506, 0.7584], ["O", 0.6222, 0.9747, 0.7067], ["Zr", 0.8466, 0.7956, 0.8161], ["N", 0.0282, 0.8528, 0.7417], ["O", 0.1161, 0.7221, 0.8628], ["O", 0.7504, 0.8924, 0.8486], ["Zr", 0.1863, 0.2017, 0.6873], ["N", 0.5226, 0.9948, 0.7652], ["O", 0.9864, 0.2248, 0.9059], ["N", 0.7718, 0.1462, 0.8081], ["Al", 0.3734, 0.5592, 0.8766], ["O", 0.5648, 0.5191, 0.8181], ["N", 0.1492, 0.8136, 0.6656], ["N", 0.6487, 0.8248, 0.6587], ["O", 0.2991, 0.9108, 0.8123], ["O", 0.1803, 0.8053, 0.9622], ["N", 0.7875, 0.6703, 0.7775], ["Zr", 0.6668, 0.4514, 0.7867], ["O", 0.2963, 0.649, 0.8595], ["Al", 0.1289, 0.9751, 0.9256], ["O", 0.7667, 0.4119, 0.824], ["O", 0.1593, 0.0154, 0.7016], ["N", 0.8234, 0.4326, 0.7627], ["Zr", 0.8586, 0.8927, 0.7553], ["O", 0.5328, 0.5152, 0.6547], ["Al", 0.56, 0.3953, 0.6765], ["Zr", 0.6271, 0.2193, 0.8536], ["Zr", 0.9135, 0.5759, 0.8527], ["O", 0.473, 0.259, 0.8674], ["O", 0.6737, 0.2347, 0.7124], ["O", 0.8181, 0.6935, 0.6609], ["Al", 0.2216, 0.6998, 0.8889], ["O", 0.0844, 0.5851, 0.9131], ["O", 0.3053, 0.666, 0.6568], ["Zr", 0.5306, 0.7402, 0.9339], ["O", 0.5155, 0.4475, 0.7618], ["N", 0.2091, 0.1044, 0.8335], ["O", 0.8469, 0.0781, 0.7494], ["O", 0.8509, 0.8841, 0.9043], ["Al", 0.6448, 0.1726, 0.6728], ["Zr", 0.5153, 0.6317, 0.7904], ["O", 0.4355, 0.3249, 0.9237], ["N", 0.3844, 0.8266, 0.9076], ["O", 0.3932, 0.7174, 0.8036], ["O", 0.3972, 0.3109, 0.6956], ["O", 0.4915, 0.014, 0.8509], ["O", 0.7128, 0.6197, 0.9119], ["N", 0.6513, 0.3244, 0.6582], ["O", 0.0074, 0.4679, 0.6571], ["N", 0.6777, 0.8358, 0.7816], ["Al", 0.376, 0.1658, 0.9016], ["O", 0.3009, 0.7338, 0.7135], ["O", 0.1877, 0.3419, 0.9605], ["O", 0.0202, 0.5118, 0.9629], ["N", 0.8539, 0.1885, 0.9572], ["Zr", 0.6581, 0.1531, 0.9407], ["N", 0.682, 0.3432, 0.9548], ["O", 0.6385, 0.5252, 0.7044], ["Al", 0.6517, 0.6648, 0.6787], ["Zr", 0.1277, 0.6311, 0.6855], ["Zr", 0.8994, 0.3524, 0.7972], ["Zr", 0.1475, 0.2458, 0.8772], ["Zr", 0.3765, 0.2938, 0.8266], ["O", 0.4954, 0.0081, 0.9636], ["O", 0.6594, 0.9727, 0.9192], ["Al", 0.0308, 0.6644, 0.9432], ["O", 0.3729, 0.0188, 0.7164], ["Zr", 0.4694, 0.8047, 0.6812], ["O", 0.972, 0.9957, 0.6599], ["O", 0.3326, 0.4024, 0.8588], ["N", 0.3659, 0.5734, 0.7561], ["N", 0.2578, 0.4597, 0.9088], ["O", 0.8745, 0.6582, 0.9613], ["N", 0.018, 0.7521, 0.8112], ["O", 0.9764, 0.1635, 0.6983], ["O", 0.5084, 0.6601, 0.702], ["N", 0.1843, 0.1216, 0.9003], ["O", 0.9627, 0.3674, 0.7105], ["Al", 0.3099, 0.9986, 0.6768], ["N", 0.2427, 0.3223, 0.7992], ["Al", 0.2171, 0.3917, 0.7662], ["Zr", 0.6494, 0.4148, 0.916], ["O", 0.7844, 0.4258, 0.8823], ["Al", 0.34, 0.4031, 0.9368], ["Al", 0.7298, 0.7554, 0.8792], ["O", 0.3083, 0.0189, 0.9284], ["Al", 0.6962, 0.0155, 0.7781], ["N", 0.7254, 0.8288, 0.9566], ["Al", 0.2156, 0.9938, 0.7371], ["Al", 0.5496, 0.0649, 0.7275], ["Al", 0.8178, 0.0774, 0.8412], ["Al", 0.0959, 0.1542, 0.8121], ["O", 0.2914, 0.1272, 0.6557], ["O", 0.813, 0.6883, 0.8559], ["N", 0.1998, 0.3083, 0.7288], ["N", 0.546, 0.7076, 0.8877], ["Zr", 0.8705, 0.0385, 0.9316], ["O", 0.0151, 0.7936, 0.9202], ["O", 0.478, 0.5412, 0.9577], ["Zr", 0.0698, 0.4002, 0.9318], ["N", 0.9583, 0.6118, 0.7106], ["Zr", 0.9748, 0.7984, 0.6937], ["Zr", 0.8028, 0.9819, 0.6841], ["Zr", 0.2098, 0.7048, 0.8223], ["Al", 0.4266, 0.0529, 0.7908], ["Al", 0.9981, 0.2473, 0.7337], ["O", 0.375, 0.7293, 0.9609], ["O", 0.8069, 0.8329, 0.709], ["Al", 0.8352, 0.4158, 0.7216], ["O", 0.1321, 0.3129, 0.6572], ["N", 0.4786, 0.0027, 0.6618], ["Zr", 0.5534, 0.9146, 0.8778], ["O", 0.0361, 0.3475, 0.7674], ["O", 0.0309, 0.5018, 0.8262], ["O", 0.5744, 0.1876, 0.9046], ["O", 0.1636, 0.6749, 0.7737], ["O", 0.5158, 0.2257, 0.8065], ["Al", 0.9783, 0.3063, 0.6741], ["Zr", 0.9729, 0.6725, 0.7643], ["Al", 0.3446, 0.8831, 0.9425], ["O", 0.2745, 0.0436, 0.7727], ["O", 0.8067, 0.17, 0.6592], ["O", 0.0241, 0.0019, 0.9555], ["Al", 0.8399, 0.759, 0.9343]]}, "definitions": "The barrier for holes is the channel's valence edge less the insulator's, and that for electrons is the insulator's conduction edge less the channel's. By our own rule, the glass's valence edge passes over one filled level for every 20 anions, which in oxides usually puts it 0.2 to 0.7 eV under the highest, and with nitrogen can put it further. Its conduction edge passes over up to as many empty levels that are spread over fewer than ten atoms.", "run_times": ["r²SCAN and HSE06 on the channel's crystal (4 atoms): 11 s on 16 vCPUs (Intel Xeon).", "melt, quench and vibrations of the glass with PET-MAD, 6 runs (111 atoms): 904 to 1,406 s each on 4 vCPUs (Intel Xeon).", "r²SCAN relaxation of the glass in the DFT code, 6 runs (111 atoms): 122 to 848 s each on 16 vCPUs (AMD EPYC, Intel Xeon).", "levels of the glass in the DFT code, once with HSE06 and twice with dielectric-dependent PBE0, 6 runs (111 atoms): 263 to 396 s each on 16 vCPUs (AMD EPYC, Intel Xeon).", "melt and quench of the insulator on the channel with PET-MAD, 10 runs (297 atoms): 745 to 3,485 s each on 16 vCPUs (AMD EPYC, Intel Xeon).", "r²SCAN relaxation of the stack in the DFT code, 10 runs (387 atoms): 355 to 824 s each on 16 vCPUs (AMD EPYC, Intel Xeon)."]}